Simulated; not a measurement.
{"formula": "Y3Mg3IrCuAl", "space_group": "P-6", "property": "phonon-limited electrical resistivity", "method": {"name": "An attempt at harmonic phonons and their coupling to the electrons by linear response in r²SCAN, without spin–orbit coupling, and then at the Boltzmann equation, whose result our own script scales to the converged plasma energy", "program": "dft"}, "notes": ["The DFT code relaxed the crystal again in r²SCAN, where its volume is the same. Linear response gave its harmonic phonons and their coupling to the electrons, on a mesh that stands for a supercell 11 Å wide. The electrons' smearing of 0.4 eV, with which the phonons were calculated, can hide a weak charge-density wave. For the sums over the Fermi surface, the phonons and their coupling were interpolated onto a much denser mesh."], "caution": "Some of these results are doubtful; see the notes after them.", "structure": {"cell": {"a": 7.741, "c": 3.821}, "sites": [["Y", "3j", 0.3035, 0.064, 0], ["Mg", "3k", 0.0862, 0.6604, 0.5], ["Ir", "1b", 0, 0, 0.5], ["Cu", "1c", "1/3", "2/3", 0], ["Al", "1f", "2/3", "1/3", 0.5]], "relaxed_in": "r²SCAN", "starting_structure": "a calculated one from the Open Quantum Materials Database"}, "values": {"resistivity_300K_microohm_cm": null}, "ground_state": {"method": "r²SCAN", "program": "dft", "energy_above_hull_meV_per_atom": 15, "magnetic_order": "none"}, "notes_on_the_results": {"notes": ["No value is given. Its Fermi surface has features that are too fine for the mesh. There were 2 runs, in which the phonons' mesh, the k-points and the Fermi surface's mesh stood for supercells of the following widths. At 11, 34 and 92 Å, the Fermi surface wasn't well resolved, and λ was 0.65. At 11, 34 and 138 Å, the same happened. No larger mesh was tried, by our limits on a calculation's memory and time.", "The run's numbers follow all the same. They may be far off.", "By the Boltzmann equation, phonons give a perfect crystal 67.8 μΩ cm at 300 K, as the inverse of its mean conductivity. It is 97.7 in the plane of a and b, and 42.1 along c.", "Carriers, in r²SCAN: a plasma energy of 3.21 eV, 0.94 states per eV per atom at the Fermi level, and a root mean square speed of 0.30 × 10⁶ m/s. The plasma energy is a root mean square over directions. It is 2.56 in the plane of a and b, and 4.22 along c. The density of states is averaged over much less than 0.1 eV, and a mean over that range differs from it.", "Scattering: λ = 0.65, and λ_tr = 0.76 with each collision counted by how much it turns the current. Half of λ_tr comes from phonons under 12.8 meV. The lifetime, by Drude's formula, is 7.00 fs.", "In μΩ cm, the resistivity is 1207 λ_tr over the square of the plasma energy in eV, times 0.97 for how fully 300 K excites the phonons, and times 0.79 for the rest: the current favours the states that scatter least, and the bands change within kT of the Fermi level. With only the temperature and the phonons' excitation changed, as in Ziman's formula, it rises by 0.355% per K at 300 K, and falls to 12.3 μΩ cm at 77 K, where that formula errs high. Half of the resistivity at 77 K comes from phonons under 9.8 meV.", "The mean free path, weighted by the current, is 3.75 nm. A square wire 8 nm wide along c, the best of three directions at right angles, would have 47.3 μΩ cm, if its walls scatter every electron diffusely. Wires in other directions may differ: in our two tests on cubic metals, they gave up to 7% more in NiAl, and about twice as much in ReO₃.", "By Drude's formula, the resistivity is scaled from the plasma energy on the Fermi surface's mesh to the converged one. The mean free path isn't scaled, and its change with the mesh isn't given. With an eighth of the points on the mesh for the Fermi surface, the resistivity comes out within 1%, and the wire's differs by 1%. The density of states on the mesh for the Fermi surface is 12% above the converged one, so λ is probably about as much too high. The figure that is given for the states at the Fermi level is the converged one, and not the mesh's. These numbers are from the run at 11, 34 and 138 Å. At q = (0, 0, 0.5) and q = (0.5, 0, 0.5) in the reciprocal axes of the cell that is given, where a distortion would double the primitive cell, the phonons are merely interpolated, so an instability there could be missed.", "The Fermi level lies on a narrow peak, where the density of states is 36% above its mean over about 0.2 eV either way. The smeared phonons don't feel that peak, and scattering would wash it out, so λ may be too high. Spin fluctuations are left out, and if they are strong here they would add to the resistivity. Spin–orbit coupling is left out, which may matter with Ir."], "on_the_method": {"known_error": "In our tests it gave 0.35 to 1.6 times the measured resistivities of 37 compounds, and typically 0.85 times. Those runs had passed the checks that this one failed."}}, "run_times": {"this_property": ["r²SCAN single point, 2 runs (9 atoms): 15 s (54 k-points) and 30 s (637 k-points) on 4 vCPUs (Intel Xeon).", "r²SCAN relaxation, 2 runs (9 atoms): 11 s (250 k-points, 5 steps) and 33 s (637 k-points, 6 steps) on 16 vCPUs (Intel Xeon).", "r²SCAN DFPT electron–phonon coupling with its ground state, Boltzmann resistivity and Eliashberg equations, 2 runs (9 atoms, 324 k-points, 12-point q-mesh): 14 min (6,144-point fine k- and q-mesh) and 20 min (20,736-point fine k- and q-mesh) on 60 vCPUs (Intel Xeon).", "Together these used 34 vCPU-hours."]}}